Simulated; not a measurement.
{"formula": "AlB2", "space_group": "P6/mmm", "property": "Raman spectrum", "method": {"name": "harmonic modes at Γ, from force constants by perturbation theory in r²SCAN", "program": "The DFT code, with our own scripts for the modes and their symmetries", "known_error": "In our tests on 8 metals, half of 23 measured Raman lines were met within 2.1%, but three were 13 to 15% off."}, "notes": ["Only a few kinds of bond are examined in naming a mode's motion, so it may also stretch others.", "The lines' areas aren't calculated.", "The k-points can move a metal's low modes far: in our tests a denser mesh raised one by half in one metal, and made a large imaginary one real in another."], "caution": "Some of these results are doubtful; see the notes after them.", "values": {"lines_allowed_by_symmetry": 1, "strongest_line_cm-1": 987, "strongest_line_percent_of_area": null, "strongest_line_efficiency_1e-9_per_cm_per_sr": null, "total_efficiency_1e-9_per_cm_per_sr": null, "lines": [{"frequency_cm-1": 987, "symmetry": "E2g", "kinetic_energy_and_motion": "B 100%; stretches B–B"}], "optical_modes_by_where_symmetry_allows_them": {"Raman": "E2g", "infrared": "A2u + E1u", "neither Raman nor infrared": "B1g"}}, "structure": {"cell": {"a": 2.993, "c": 3.269}, "sites": [["Al", "1a", 0, 0, 0], ["B", "2d", "1/3", "2/3", 0.5]], "relaxed_in": "r²SCAN", "starting_structure": "a calculated one from the Materials Project"}, "measured": ["The measured highest Raman-active phonon that isn't an LO mode is 980 cm⁻¹, by Raman scattering (quoted by Blumberg et al., arXiv:0710.2801, 2007).", "A measured frequency includes anharmonicity, which a harmonic one leaves out, and a mode that the measurement doesn't see can lie higher."], "ground_state": {"method": "r²SCAN", "program": "dft", "energy_above_hull_meV_per_atom": 18, "magnetic_order": "none"}, "notes_on_the_results": {"notes": ["In r²SCAN the crystal has no gap, so any laser would be in resonance.", "A separate calculation of its harmonic spectrum, by frozen waves, found no imaginary mode at its own wavevectors."]}, "run_times": {"this_property": ["r²SCAN DFPT Γ-point phonons with their ground state (3 atoms, 9,680 k-points): 30 s on 16 vCPUs (AMD EPYC)."]}}